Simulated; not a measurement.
{"formula": "PtSnTe", "space_group": "Pca2_1", "property": "Seebeck coefficient against doping and temperature", "of": {"carriers": "electrons"}, "method": {"name": "Boltzmann equation at a constant relaxation time, on r²SCAN's bands with spin–orbit coupling", "program": "The DFT code and BoltzTraP2 26.3.1", "known_error": "In our tests on six undoped semimetals at 300 K, it had the wrong sign in four, and missed the measured coefficients by 9 to 177 μV/K. In later tests with the DFT code on ScAs and WSi₂, whose bands overlap by over 1 eV, it had the right signs, and missed their small coefficients by up to 7 μV/K. In our tests on 18 doped crystals with gaps under 1 eV in r²SCAN, it missed 76 measured coefficients by 24 μV/K in the median, and nine in ten by under 100."}, "notes": ["BoltzTraP2 interpolated the bands from 497 k-points that symmetry leaves distinct, and misses further points near the edges by about 3 meV.", "Each mass is that of one parabolic band with as many electrons and the same conductivity or Seebeck coefficient. Those are of the electrons alone, and count the undoped crystal's own among them.", "The values without an axis are for grains of all orientations side by side.", "While one sign of carrier conducts, the coefficient depends on how the relaxation time changes with energy, and not on its length. The second set of values has scattering in proportion to the density of states, which in doped crystals missed measurements by more, nearly always falling short, and sometimes had the wrong sign.", "Doping only moves the Fermi level in the static crystal's bands, which is crude at 10²¹ per cm³. Phonon drag and polarons are left out, and whether the crystal can be so doped or so heated isn't calculated."], "caution": "Some of these results are doubtful; see the notes after them.", "values": {"net_doping_per_cm3": [1e+18, 1e+19, 1e+20, 1e+21], "seebeck_coefficient_microvolt_per_K": {"300 K": [81, -95, -83, -34], "600 K": [81, 44, -130, -68], "900 K": [45, 32, -84, -98]}, "seebeck_coefficient_with_scattering_by_density_of_states_microvolt_per_K": {"300 K": [-9, -107, -48, -1], "600 K": [-54, -67, -82, -10], "900 K": [-62, -65, -80, -22]}, "seebeck_coefficient_by_axis_microvolt_per_K": {"a": {"300 K": [3, -134, -76, -30], "600 K": [18, -15, -123, -59], "900 K": [7, -5, -94, -87]}, "b": {"300 K": [235, 56, -100, -41], "600 K": [192, 163, -127, -79], "900 K": [120, 107, -42, -111]}, "c": {"300 K": [15, -133, -84, -33], "600 K": [42, 4, -140, -66], "900 K": [13, -1, -108, -96]}}, "conductivity_over_relaxation_time_1e18_per_ohm_m_s": {"300 K": [0.73, 0.86, 5.8, 57], "600 K": [3.6, 3.5, 6.4, 56], "900 K": [8.4, 8.4, 9.6, 54]}, "conductivity_over_relaxation_time_by_axis_1e18_per_ohm_m_s": {"a": {"300 K": [0.9, 1.2, 8.6, 58], "600 K": [4.2, 4.3, 8.8, 57], "900 K": [9.4, 9.4, 12, 55]}, "b": {"300 K": [0.71, 0.53, 3.0, 52], "600 K": [3.5, 3.2, 4.0, 51], "900 K": [8.2, 8.0, 7.8, 50]}, "c": {"300 K": [0.58, 0.81, 5.8, 60], "600 K": [3.1, 3.1, 6.5, 58], "900 K": [7.7, 7.7, 9.5, 56]}}, "undoped_seebeck_coefficient_microvolt_per_K": {"300 K": 105, "600 K": 85, "900 K": 47}, "undoped_seebeck_coefficient_with_scattering_by_density_of_states_microvolt_per_K": {"300 K": 7, "600 K": -52, "900 K": -62}, "undoped_seebeck_coefficient_by_axis_microvolt_per_K": {"a": {"300 K": 27, "600 K": 22, "900 K": 9}, "b": {"300 K": 247, "600 K": 194, "900 K": 121}, "c": {"300 K": 41, "600 K": 46, "900 K": 14}}, "undoped_conductivity_over_relaxation_time_1e18_per_ohm_m_s": {"300 K": 0.74, "600 K": 3.6, "900 K": 8.4}, "undoped_conductivity_over_relaxation_time_by_axis_1e18_per_ohm_m_s": {"a": {"300 K": 0.89, "600 K": 4.2, "900 K": 9.4}, "b": {"300 K": 0.75, "600 K": 3.5, "900 K": 8.2}, "c": {"300 K": 0.58, "600 K": 3.1, "900 K": 7.7}}, "undoped_carriers_of_each_sign_per_cm3": {"300 K": 4.7e+18, "600 K": 2.7e+19, "900 K": 7.1e+19}, "fermi_level_above_the_conduction_band_bottom_eV": {"300 K": [-0.02, 0.01, 0.13, 0.44], "600 K": [0.0, 0.01, 0.11, 0.43], "900 K": [0.03, 0.04, 0.1, 0.4]}, "conductivity_mass_in_electron_masses": {"300 K": [0.48, 0.48, 0.48, 0.5], "600 K": [0.48, 0.48, 0.47, 0.51], "900 K": [0.48, 0.48, 0.48, 0.53]}, "seebeck_mass_in_electron_masses": {"300 K": [0.6, 0.6, 0.62, 1.1], "600 K": [0.67, 0.67, 0.73, 1.2], "900 K": [0.81, 0.81, 0.85, 1.2]}, "highest_power_factor_over_relaxation_time_1e10_W_per_m_K2_s": {"300 K": 6.7, "600 K": 25, "900 K": 51}, "doping_at_that_power_factor_per_cm3": {"300 K": 1e+21, "600 K": 1e+21, "900 K": 1e+21}, "seebeck_coefficient_at_that_power_factor_microvolt_per_K": {"300 K": -34, "600 K": -68, "900 K": -98}, "with_a_coefficient_of_at_least_100_microvolt_per_K": {"highest_power_factor_over_relaxation_time_1e10_W_per_m_K2_s": {"300 K": 3.8, "600 K": 22, "900 K": 51}, "doping_at_that_power_factor_per_cm3": {"300 K": 6e+19, "600 K": 4e+20, "900 K": 9e+20}, "seebeck_coefficient_at_that_power_factor_microvolt_per_K": {"300 K": -102, "600 K": -101, "900 K": -101}}, "gap_of_these_bands_eV": 0.05}, "structure": {"cell": {"a": 6.542, "b": 6.567, "c": 6.528}, "sites": [["Pt", "4a", 0.0043, 0.2452, 0], ["Sn", "4a", 0.1286, 0.1189, 0.37], ["Te", "4a", 0.1247, 0.6287, 0.1229]], "relaxed_in": "r²SCAN", "starting_structure": "a calculated one from the Materials Cloud three-dimensional crystals database, as copied in the data set Massive Atomic Diversity"}, "ground_state": {"method": "r²SCAN", "program": "dft", "energy_above_hull_meV_per_atom": 0, "magnetic_order": "none"}, "notes_on_the_results": {"notes": ["The undoped crystal's own electrons and holes change the coefficient by 10 μV/K or more up to 10¹⁹ per cm³ at 300 K, up to 10²⁰ at 600 K and up to 10²⁰ at 900 K, and the second set's often at heavier doping and lower temperature too. Those values, of which some even have their sign reversed, hang on the gap, and on giving electrons and holes the same relaxation time. r²SCAN usually makes a gap too narrow. HSE06 gives these bands a gap of 0.17 eV.", "The bands have a gap of 0.05 eV, against a gap of 0.06 eV without spin–orbit coupling. A narrow gap or an overlap can change much with the method, and these results with it.", "Within 0.3 eV of their bottom, the conduction bands have minima at Γ (one valley), at a point near k = (0.43, 0.5, 0.42) (4 valleys, in one spin–orbit branch, 0.15 eV higher), at a point near k = (0.42, 0.5, 0.4) (4 valleys, in one spin–orbit branch, 0.20 eV higher) and at Γ (one valley, 0.23 eV higher). Here k is in the reciprocal axes of the conventional cell. Valleys with a barrier of under 15 meV between them count as one. Where the coupling parts the spins, a valley that is named for a point may lie beside it.", "The undoped values hang on the gap, and the coefficient above all on the assumption that electrons and holes have the same relaxation time. At 600 and 900 K the two sets disagree even in its sign, so the bands alone don't settle it.", "The highest power factor is sought among the dopings of 10¹⁷ to 10²¹ per cm³ that give the coefficient the carriers' own sign, and leave the Fermi level within 0.5 eV of the gap. At 300, 600 and 900 K it is still rising at one of those limits. At 300, 600 and 900 K its coefficient is under 100 μV/K in size, so the carriers' own conduction of heat would leave a poor thermoelectric.", "The remaining notes are on the crystal's structure and ground state.", "Without spin–orbit coupling, a narrow gap in r²SCAN of a compound of Sb, Te, Hg or Tl can be too wide as well as too narrow."]}, "run_times": {"this_property": ["r²SCAN+SOC single point with band energies, 5 runs (12 atoms, 96 k-points): from 38 s (bands at 35 k-points) to 1.7 min (bands at 130 k-points) on 16 vCPUs (AMD EPYC), summing to 7.1 min.", "BoltzTraP2, band interpolation and Boltzmann transport (12 atoms, 18 bands, 497 irreducible k-points): 15 s on 4 vCPUs (AMD EPYC).", "BoltzTraP2, band interpolation and search for valleys (12 atoms, 18 bands, 497 irreducible k-points): 10 s on 4 vCPUs (AMD EPYC).", "Together these used 1.9 vCPU-hours."]}}